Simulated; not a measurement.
{"formula": "Li2CaSn", "space_group": "Fm-3m", "property": "orbital make-up of the electronic states", "method": {"name": "r²SCAN, with Löwdin's projections of the states", "program": "our DFT code", "known_error": "In our tests on 61 crystals, our DFT code and VASP agreed within 0.05 eV on a centre and 1 point on a share nine times in ten, but another choice of orbitals often changes a share by 10 to 60% of itself, and typically moves a centre by 0.1 eV, or by 0.3 for an early metal's d and 0.7 for a metal's p."}, "notes": ["Our DFT code projects the states on free atoms' orbitals, made orthogonal by Löwdin's method, and our own script averages over energy, so counts and shares are approximate.", "A shell's centre is the mean energy of the middle 80% of its filled states, over all its element's atoms, and its marks are the means around their 10% and 90% points. Its count includes its share of the bonds, so a formally empty shell has one too.", "Energies are from the Fermi level, and states are counted down to −17 eV. A shell may have gaps between its marks, so its centre is a mean and needn't be a level. Weight in a distant band can pull a mark far out, and the centre too.", "Densities of states are of both spins, and are converged to about 5%, except beside narrow peaks and in dips. Those at the Fermi level are averaged over about 0.1 eV, so beside a steep edge they take in its tail.", "The rest of the states lies in shells that aren't named, such as most elements' outer s, or in no orbital, as between the atoms. Most metals' empty p shells aren't projected on, so their neighbours' counts and shares take in part of that weight.", "The empty d shell of Ca is projected on for the shares, and not for the counts.", "The d shell of Ca is wide enough to take in part of the neighbours' states, so its weight at the Fermi level can be too high.", "These states are calculated without spin–orbit coupling, which would split Sn 5p."], "caution": "The crystal's structure or ground state is in some doubt; see the notes after the results.", "structure": {"cell": {"a": 6.919}, "sites": [["Li", "8c", 0.25, 0.25, 0.25], ["Ca", "4a", 0, 0, 0], ["Sn", "4b", 0.5, 0.5, 0.5]], "relaxed_in": "r²SCAN", "starting_structure": "a calculated one from the Materials Project"}, "values": {"filled_shells": {"Sn 5s": {"electrons_per_atom": 1.6, "centre_eV": -7.77, "lower_mark_eV": -8.2, "upper_mark_eV": -6.0}, "Sn 5p": {"electrons_per_atom": 4.4, "centre_eV": -2.34, "lower_mark_eV": -3.6, "upper_mark_eV": -1.4}}, "states_at_the_fermi_level_per_eV_per_atom": 0.021, "mean_states_per_eV_per_atom_in_ranges_from_the_fermi_level": {"−1.5 to 0 eV": 0.11, "−0.3 to 0 eV": 0.009, "0 to 0.3 eV": 0.17, "0 to 1.5 eV": 0.39}, "shares_at_the_fermi_level_percent": {"Ca 3d": 72, "Sn 5p": 4, "the rest": 24}, "states_at_the_fermi_level_per_eV_per_atom_of_its_element": {"Ca 3d": 0.062, "Sn 5s": 0.0, "Sn 5p": 0.003}}, "ground_state": {"method": "r²SCAN", "program": "our DFT code", "energy_above_hull_meV_per_atom": 0, "magnetic_order": "none"}, "notes_on_the_results": {"notes": ["Within 1.5 eV of the Fermi level the density of states, per eV and atom and averaged over about 0.1 eV, is highest (0.64) at +1.35 eV. Within 1.5 eV of the Fermi level it is lowest (0.009) at −0.10 eV.", "The remaining notes are on the crystal's structure and ground state.", "The ground state's bands, in r²SCAN, touch or overlap only slightly, and that functional can close a real gap."]}, "run_times": {"this_property": ["Our DFT code, r²SCAN single point with density of states, 2 runs (4 atoms, 9×9×9 k-mesh, 17×17×17 k-mesh for the density of states): 7 to 11 s each on 4 vCPUs.", "Of these, the runs added for the analysis of the shells (methods run: r²SCAN) used 28 vCPU-seconds.", "Of these, the runs added for the analysis of the Fermi level (methods run: r²SCAN) used 44 vCPU-seconds.", "A calculation may also rest on runs that weren't added for it."]}}